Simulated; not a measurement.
{"formula": "C28H22Cl2N2", "space_group": "P-1", "property": "effective masses", "method": {"name": "r²SCAN+rVV10 without spin–orbit coupling or phonons, as the bare bands' conductivity masses, averaged over each edge's carriers at 300 K", "program": "The DFT code and BoltzTraP2 26.3.1"}, "notes": ["A carrier's mass is the harmonic mean over directions.", "The distance to the next band is the least at one k-point, among the states within 0.1 eV of the edge.", "A density-of-states mass gives the effective density of states at 300 K, and can lie under the conductivity mass where a band isn't parabolic.", "Coordinates of k are in the reciprocal axes of the conventional cell."], "caution": "The crystal's structure or ground state is in some doubt; see the notes after the results.", "values": {"electron_mass_mₑ": 4.3, "electron_masses_by_direction_mₑ": {"at 4° from a": 2.1, "at 4° from the normal to the ac plane": 6.5, "at 2° from the normal to the ab plane": 14}, "electron_density_of_states_mass_mₑ": 3.7, "effective_density_of_conduction_states_at_300_K_per_cm3": 1.8e+20, "conduction_bottom_at": "Γ", "distance_to_the_next_conduction_band_eV": 0.48, "hole_mass_mₑ": 6.3, "hole_masses_by_direction_mₑ": {"at 18° from a": 3.3, "at 18° from the normal to the ac plane": 7.6, "at 4° from c": 26}, "hole_density_of_states_mass_mₑ": 4.5, "effective_density_of_valence_states_at_300_K_per_cm3": 2.4e+20, "valence_top_at": "zone-boundary point k = (0.5, 0.5, 0.5)", "distance_to_the_next_valence_band_eV": 0.95}, "structure": {"cell": {"a": 4.879, "b": 8.049, "c": 13.5, "alpha": 88.99, "beta": 89.2, "gamma": 80.73}, "sites": [["C", "2i", 0.0422, 0.363, 0.163], ["C", "2i", 0.0562, 0.8849, 0.9217], ["C", "2i", 0.0453, 0.2457, 0.5801], ["C", "2i", 0.0994, 0.7698, 0.8422], ["C", "2i", 0.1331, 0.6138, 0.3884], ["C", "2i", 0.1379, 0.1433, 0.0009], ["C", "2i", 0.1886, 0.9295, 0.3186], ["C", "2i", 0.191, 0.0284, 0.9219], ["C", "2i", 0.2408, 0.3871, 0.0895], ["C", "2i", 0.2869, 0.2801, 0.0114], ["C", "2i", 0.3407, 0.633, 0.3201], ["C", "2i", 0.3712, 0.7924, 0.282], ["C", "2i", 0.3889, 0.0475, 0.8422], ["C", "2i", 0.4207, 0.1913, 0.7941], ["H", "2i", 0.0092, 0.445, 0.2263], ["H", "2i", 0.1116, 0.4895, 0.4161], ["H", "2i", 0.1553, -0.0137, 0.598], ["H", "2i", 0.1946, 0.0591, 0.2976], ["H", "2i", 0.216, 0.247, 0.5276], ["H", "2i", 0.2403, 0.7892, 0.7818], ["H", "2i", 0.2846, 0.3077, 0.8121], ["H", "2i", 0.3629, 0.4875, 0.0963], ["H", "2i", 0.4495, 0.2944, 0.9585], ["H", "2i", 0.4802, 0.5215, 0.2962], ["H", "2i", 0.4816, 0.0683, 0.1808], ["N", "2i", 0.0093, 0.0941, 0.6158], ["Cl", "2i", 0.4276, 0.7792, 0.6028]], "relaxed_in": "r²SCAN+rVV10", "starting_structure": "a measured one from the Crystallography Open Database"}, "ground_state": {"method": "r²SCAN+rVV10", "program": "dft", "energy_above_hull_meV_per_atom": 204, "magnetic_order": "none"}, "notes_on_the_results": {"notes": ["The remaining notes are on the crystal's structure and ground state.", "Its volume ends 5% smaller than in the measured structure from which it began. The calculation leaves out thermal and zero-point expansion.", "In our tests on crystals of molecules, so narrow a gap in r²SCAN+rVV10 was typically 25 to 40% narrower than HSE06's, which may itself be too narrow."], "on_the_method": {"known_error": "We have no test on crystals of molecules or on bands as narrow as its electrons' and holes', whose masses depend strongly on the functional, and whose real carriers often hop as small polarons."}}, "run_times": {"this_property": ["r²SCAN+rVV10 single point with band energies, 4 runs (54 atoms, 24 k-points): from 17 s (bands at 58 k-points) to 38 s (bands at 320 k-points) on 16 vCPUs, summing to 1.8 min.", "BoltzTraP2, band interpolation and Boltzmann transport (54 atoms, 2 bands, 309 irreducible k-points): 2 s on 4 vCPUs (Intel Xeon).", "Together these used 29 vCPU-minutes."]}}